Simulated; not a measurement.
{"formula": "PtP4F12", "space_group": "I-43m", "property": "Bader charges", "method": {"name": "r²SCAN+rVV10, with Bader's analysis of the density", "program": "our DFT code", "known_error": "In our tests on over 100 crystals, our DFT code's and VASP's mean charges of an element differed by 0.01 e in the median, and by about 0.3 e at most, in perchlorates, where our DFT code's match a calculation with all the electrons."}, "notes": ["A Bader charge is not an oxidation state: in a salt it's usually smaller, and in an alloy it also counts how the atoms share the space.", "Our own script averages the atoms' charges, and gives any maximum of the density on a bond between two like atoms of a non-metal or metalloid to those atoms.", "The values leave out spin–orbit coupling.", "The remaining notes are on the crystal's structure and ground state.", "In a crystal of molecules, the gap in r²SCAN+rVV10 was typically 35 to 45% narrower than by G₀W₀ in our tests."], "structure": {"cell": {"a": 8.026}, "sites": [["Pt", "2a", 0, 0, 0], ["P", "8c", 0.1598, 0.1598, 0.1598], ["F", "24g", 0.1457, 0.1457, 0.353]], "relaxed_in": "r²SCAN+rVV10", "starting_structure": "a calculated one from the Materials Project"}, "values": {"mean_charges_e": {"Pt": -0.49, "P": 2.58, "F": -0.82}, "mean_basin_volumes_Å3": {"Pt": 27.7, "P": 8.8, "F": 16.0}}, "ground_state": {"method": "r²SCAN+rVV10", "program": "our DFT code", "energy_above_hull_meV_per_atom": 18, "magnetic_order": "none"}, "run_times": {"this_property": ["Our DFT code, r²SCAN+rVV10 single point with Bader charges (17 atoms, 6×6×6 k-mesh): 34 s on 4 vCPUs (AMD EPYC)."]}}